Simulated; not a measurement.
{"formula": "CrHf3Te8", "space_group": "R-3m", "property": "magnetic ground state among collinear orders", "method": {"name": "r²SCAN+rVV10", "program": "dft", "known_error": "On metals of V to Ni other than oxides and halides in our tests, it told rightly whether a magnet has a net moment or is an antiferromagnet in 82 of 96, made strong magnets' net moments 14% too large on average, and gave moments to 13 of 22 that have no magnetic order. Its competing phases and elements may have used any of our builds. Put on one zero, their energies agreed within 0.13 meV per atom in nine of ten, but about one magnetic run in fifty ended in another state."}, "notes": ["The moments are spins alone, and a site's is that within a sphere whose radius is about 0.4 of its atom's shortest bond.", "A label such as Te2 counts that element's sites, in the structure's order.", "The values with spin–orbit coupling rest on a further run, with no atom moved and the spins started along c. All the others leave it out.", "Plain r²SCAN's moments in the antiferromagnetic metals that we tested were about right where the measured ones are large, but 1 to 2 μB too high where those are about 2 μB or less. Plain r²SCAN also gives moments, small or large, to many metals that have no magnetic order."], "caution": "Some of these results are doubtful; see the notes after them.", "structure": {"cell": {"a": 7.819, "c": 20.729}, "sites": [["Cr", "3a", 0, 0, 0], ["Hf", "9e", 0.5, 0, 0], ["Te", "6c", 0, 0, 0.2476], ["Te", "18h", 0.1614, 0.8386, 0.0829]], "relaxed_in": "r²SCAN+rVV10", "starting_structure": "a calculated one from the Alexandria database"}, "values": {"magnetic_order": "antiferromagnetic", "kind_of_order_is_decided_in_this_method": true, "net_moment_μB_per_formula_unit": 0.0, "site_moments_μB": {"Cr": [3.1, -3.1], "Te2": [0.04, -0.04]}, "with_spin_orbit": {"sizes_of_spin_moments_μB": {"Cr": 3.11}}, "without_it_on_the_same_k_points": {"sizes_of_spin_moments_μB": {"Cr": 3.1}}, "list_of_orders": [{"order": "the ground state's order (spins opposed in 2/3 of the Cr–Cr pairs at 7.83 Å and 2/3 at 8.25 Å)", "energy_meV_per_magnetic_atom": -12.7}, {"order": "spins opposed in 2/3 of the Cr–Cr pairs at 7.83 Å and 1/3 at 8.25 Å", "energy_meV_per_magnetic_atom": -11.4}, {"order": "spins opposed in none of the Cr–Cr pairs at 7.83 Å and all at 8.25 Å", "energy_meV_per_magnetic_atom": -4.1}, {"order": "parallel spins", "energy_meV_per_magnetic_atom": 0}]}, "ground_state": {"method": "r²SCAN+rVV10", "program": "dft", "energy_above_hull_meV_per_atom": 26}, "notes_on_the_results": {"notes": ["By their coarse meshes of k-points, the list's energies can be several meV off.", "The crystal's relaxation began in space group C2/m with 12 atoms in the primitive cell, and ended within 0.03 Å of the higher symmetry of space group R-3m.", "Spins are opposed in 2/3 of the Cr–Cr pairs at 7.82 Å and in 2/3 at 8.25 Å. The spins form alternating (1 −1 2) layers, 5.7 Å apart. With its spins parallel, the net moment is 2.87 μB per formula unit, which counts the spin outside the spheres too.", "This is the lowest state found from eight collinear starts. The list's distances and energies, per Cr, are from rougher runs with fewer k-points, on the structure relaxed from parallel spins. With the two compared states relaxed and with the full k-points, this state lies 14.2 meV per Cr below parallel spins."]}}